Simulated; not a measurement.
{"formula": "CuGaSiSe4", "space_group": "I-4", "property": "Seebeck coefficient against doping and temperature", "of": {"carriers": "holes"}, "method": {"name": "Boltzmann equation at a constant relaxation time, on r²SCAN's bands with spin–orbit coupling", "program": "The DFT code and BoltzTraP2 26.3.1", "known_error": "In our only tests with gaps over 1 eV in r²SCAN, on three oxides and TiCoSb, whose gaps reach 2.2 eV, it fell short of all 14 measured coefficients, typically by a third."}, "notes": ["BoltzTraP2 interpolated the bands from 256 k-points that symmetry leaves distinct, and misses further points near the edges by about 1 meV.", "Each mass is that of one parabolic band with as many holes and the same conductivity or Seebeck coefficient.", "The values without an axis are for grains of all orientations side by side.", "While one sign of carrier conducts, the coefficient depends on how the relaxation time changes with energy, and not on its length. The second set of values has scattering in proportion to the density of states, which in doped crystals missed measurements by more, nearly always falling short, and sometimes had the wrong sign.", "Doping only moves the Fermi level in the static crystal's bands, which is crude at 10²¹ per cm³. Phonon drag and polarons are left out, and whether the crystal can be so doped or so heated isn't calculated.", "The remaining notes are on the crystal's structure and ground state.", "r²SCAN puts Cu's and Ag's filled d levels too high, so such a compound's gap is typically 0.6 to 1.1 eV too narrow, and can close."], "caution": "Some of these results are doubtful; see the notes after them.", "structure": {"cell": {"a": 5.63, "c": 10.279}, "sites": [["Cu", "2a", 0, 0, 0], ["Ga", "2b", 0, 0, 0.5], ["Si", "2c", 0, 0.5, 0.25], ["Se", "8g", 0.2454, 0.2527, 0.1344]], "relaxed_in": "r²SCAN", "starting_structure": "a calculated one, made by putting other elements into a structure from the Materials Project or the Crystallography Open Database and relaxing it with the learned potential PET-OMat"}, "values": {"net_doping_per_cm3": [1e+18, 1e+19, 1e+20, 1e+21], "seebeck_coefficient_microvolt_per_K": {"300 K": [624, 434, 279, 147], "600 K": [779, 581, 385, 197], "900 K": [818, 620, 422, 225]}, "seebeck_coefficient_with_scattering_by_density_of_states_microvolt_per_K": {"300 K": [415, 224, 75, 30], "600 K": [609, 411, 222, 84], "900 K": [704, 506, 311, 138]}, "seebeck_coefficient_by_axis_microvolt_per_K": {"a": {"300 K": [615, 425, 272, 144], "600 K": [776, 578, 382, 196], "900 K": [819, 621, 423, 227]}, "c": {"300 K": [646, 455, 295, 153], "600 K": [785, 587, 390, 199], "900 K": [817, 619, 421, 222]}}, "conductivity_over_relaxation_time_1e18_per_ohm_m_s": {"300 K": [0.023, 0.23, 2.1, 18], "600 K": [0.015, 0.15, 1.5, 13], "900 K": [0.011, 0.11, 1.1, 10]}, "conductivity_over_relaxation_time_by_axis_1e18_per_ohm_m_s": {"a": {"300 K": [0.025, 0.24, 2.2, 18], "600 K": [0.015, 0.15, 1.5, 13], "900 K": [0.011, 0.11, 1.1, 10]}, "c": {"300 K": [0.021, 0.2, 1.9, 18], "600 K": [0.015, 0.15, 1.5, 14], "900 K": [0.011, 0.11, 1.1, 10]}}, "fermi_level_below_the_valence_band_top_eV": {"300 K": [-0.09, -0.03, 0.04, 0.12], "600 K": [-0.3, -0.18, -0.06, 0.07], "900 K": [-0.53, -0.35, -0.17, 0.01]}, "conductivity_mass_in_electron_masses": {"300 K": [1.2, 1.2, 1.3, 1.6], "600 K": [1.9, 1.9, 1.9, 2.1], "900 K": [2.5, 2.5, 2.6, 2.8]}, "seebeck_mass_in_electron_masses": {"300 K": [2.8, 2.9, 4.0, 5.9], "600 K": [4.6, 4.6, 4.6, 4.7], "900 K": [4.1, 4.1, 4.1, 4.0]}, "highest_power_factor_over_relaxation_time_1e10_W_per_m_K2_s": {"300 K": 39, "600 K": 52, "900 K": 52}, "doping_at_that_power_factor_per_cm3": {"300 K": 1e+21, "600 K": 1e+21, "900 K": 1e+21}, "seebeck_coefficient_at_that_power_factor_microvolt_per_K": {"300 K": 147, "600 K": 197, "900 K": 225}, "gap_of_these_bands_eV": 1.82}, "ground_state": {"method": "r²SCAN", "program": "dft", "energy_above_hull_meV_per_atom": 8, "magnetic_order": "none"}, "notes_on_the_results": {"notes": ["The bands have a gap of 1.82 eV, against a gap of 1.88 eV without spin–orbit coupling.", "Within 0.3 eV of their top, the valence bands have maxima at Γ (one valley), at Γ (one valley, 0.07 eV lower), at the zone-boundary point k = (0.5, 0.5, 0) (2 valleys, 0.10 eV lower) and at Γ (one valley, 0.26 eV lower). Here k is in the reciprocal axes of the conventional cell. Valleys with a barrier of under 15 meV between them count as one.", "The highest power factor is sought among the dopings of 10¹⁷ to 10²¹ per cm³ that give the coefficient the carriers' own sign, and leave the Fermi level within 0.5 eV of the gap. At 300, 600 and 900 K it is still rising at one of those limits."]}, "run_times": {"this_property": ["r²SCAN+SOC single point with band energies, 3 runs (7 atoms, 4×4×4 k-mesh): from 14 s (bands at 39 k-points) to 33 s (bands at 152 k-points) on 16 vCPUs (AMD EPYC), summing to 70 s.", "r²SCAN+SOC single point with band energies (7 atoms, 4×4×4 k-mesh, bands at 3 k-points): 20 s on 4 vCPUs (AMD EPYC).", "BoltzTraP2, band interpolation and Boltzmann transport (7 atoms, 18 bands, 256 irreducible k-points): 19 s on 4 vCPUs (Intel Xeon).", "BoltzTraP2, band interpolation and search for valleys (7 atoms, 18 bands, 256 irreducible k-points): 14 s on 4 vCPUs (Intel Xeon).", "Together these used 22 vCPU-minutes."]}}